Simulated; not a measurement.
{"formula": "BeSiSb2", "space_group": "I-42d", "property": "surface energy and band edges", "of": {"face": "(0 0 1)", "terminations": ["2 Sb, with BeSi at 1.45 Å beneath it as cut", "BeSi, with 2 Sb at 1.45 Å beneath it as cut"]}, "method": {"name": "r²SCAN+rVV10 on a slab", "program": "dft"}, "notes": ["The cut breaks 6.0 Be–Sb (2.44 Å) and 6.0 Si–Sb (2.58 Å) bonds per nm², for the two new faces together.", "The slab's two sides differ, so its energy and stress are their means, and any pair of numbers is in the order of the terminations.", "The slab is bare and stoichiometric. A learned potential (PET-OMat) chose its cut.", "The values leave out spin–orbit coupling.", "The remaining notes are on the crystal's structure and ground state.", "Without spin–orbit coupling, a narrow gap in r²SCAN+rVV10 of a compound of Sb, Te, Hg or Tl can be too wide as well as too narrow.", "With spin–orbit coupling a gap in r²SCAN+rVV10 is usually too narrow, so it needn't be nearer the real one than the gap without."], "caution": "Some of these results are doubtful; see the notes after them.", "structure": {"cell": {"a": 5.795, "c": 11.588}, "sites": [["Be", "4a", 0, 0, 0], ["Si", "4b", 0, 0, 0.5], ["Sb", "8d", 0.2283, 0.25, 0.125]], "relaxed_in": "r²SCAN+rVV10", "starting_structure": "a calculated one from the Alexandria database", "slab": {"atoms": 64, "thickness_A": 23.2, "surface_cell": {"a": 8.2, "b": 8.2, "gamma": 90.0}}}, "values": {"mean_surface_energy_J_per_m2": null, "ionisation_energy_eV": null, "electron_affinity_eV": null}, "ground_state": {"method": "r²SCAN+rVV10", "program": "dft", "energy_above_hull_meV_per_atom": 39, "magnetic_order": "none"}, "notes_on_the_results": {"notes": ["As cut, the slab has an electric field inside, from a polar cut or from charge that passes between its sides, and it wasn't relaxed. Another termination of this face needn't have one. Such a field tilts a slab's levels, and makes its energy depend on its thickness. So its figures are unreliable, and none is given as a value."], "on_the_method": {"known_error": "None applies, since it gives no value."}}, "run_times": {"this_property": ["The learned potential PET-OMat, first guess at the structure, which DFT may not use (8 atoms): 8 s on 4 vCPUs (Intel Xeon).", "The learned potential PET-OMat, screening and relaxations of candidate slabs, 4 runs (at most 128 atoms): from 41 s (1 face) to 5.8 min (13 faces) on 16 vCPUs (AMD EPYC), summing to 8.7 min.", "r²SCAN+rVV10 relaxation in a fixed cell (24 atoms, 16 k-points, cell with vacuum, 5 steps): 82 s on 4 vCPUs (Intel Xeon 6975P-C).", "r²SCAN+rVV10 relaxation in a fixed cell, 10 runs (cell with vacuum): from 32 s (24 atoms, 16 k-points, 5 steps) to 75 s (32 atoms, 42 k-points, 5 steps) on 16 vCPUs, summing to 9.2 min.", "r²SCAN+rVV10 single point, 7 runs: from 9 s (8 atoms, 144 k-points) to 2.8 min (48 atoms, 15 k-points, cell with vacuum) on 4 vCPUs, summing to 5.8 min.", "r²SCAN+rVV10 single point, 20 runs: from 10 s (24 atoms, 12 k-points, cell with vacuum) to 2.3 min (64 atoms, 49 k-points, cell with vacuum) on 16 vCPUs (AMD EPYC), summing to 15 min.", "r²SCAN+rVV10 single point with band energies, 4 runs (cell with vacuum): from 57 s (40 atoms, 16 k-points, bands at 20 k-points) to 2.0 min (64 atoms, 15 k-points, bands at 22 k-points) on 16 vCPUs (AMD EPYC), summing to 6.7 min.", "r²SCAN+rVV10 single point with band energies, 2 runs (8 atoms, bands at 1 k-point): 9 s (75 k-points) and 10 s (5×5×5 k-mesh) on 4 vCPUs (AMD EPYC).", "HSE06 single point with band energies (8 atoms, 75 k-points, bands at 2 k-points): 16 s on 16 vCPUs (AMD EPYC).", "HSE06 single point, 5 runs (cell with vacuum): from 39 s (24 atoms, 9 k-points) to 2.5 min (48 atoms, 6 k-points) on 16 vCPUs (AMD EPYC), summing to 8.4 min.", "Together these used 13 vCPU-hours.", "These runs were for 6 cuts of its faces together."]}}